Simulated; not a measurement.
{"formula": "CuGa2O(SeO3)3", "space_group": "Pmna", "property": "orbital make-up of the electronic states", "method": {"name": "r²SCAN+U (U = 3 eV on Cu), with Löwdin's projections of the states", "program": "our DFT code", "known_error": "In our tests on eleven compounds of Cr to Ni, VASP's U, which acts on other orbitals than our DFT code's, gave the d states 1 to 9 points more of the valence edge, in one made the lowest empty state another band's, and moved the d states' centre up by up to 0.4 eV and the anion's p down by up to 0.6 in the five where those were compared, while another choice of orbitals often changes a share by 10 to 60% of itself."}, "notes": ["Our DFT code projects the states on free atoms' orbitals, made orthogonal by Löwdin's method, and our own script averages over energy, so counts and shares are approximate.", "A shell's centre is the mean energy of the middle 80% of its filled states, over all its element's atoms, and its marks are the means around their 10% and 90% points. Its count includes its share of the bonds, so a formally empty shell has one too.", "What a shell has below the lowest energy that is counted, as in the 2s bands of N, O and F, is left out, so its count can be short.", "Energies are from the valence-band top, and states are counted down to −12 eV, or −17 for Ga 4s. A shell may have gaps between its marks, so its centre is a mean and needn't be a level. Weight in a distant band can pull a mark far out, and the centre too.", "The U lowers the filled states of the shell that it acts on and raises the empty ones, so these figures depend on its size.", "The shares of the highest filled and the lowest empty state are means over any states that are degenerate with them. Those within 0.3 eV can differ, since a flatter band nearby can outweigh that state.", "The rest of the states lies in shells that aren't named, such as most elements' outer s, or in no orbital, as between the atoms. Most metals' empty p shells aren't projected on, so their neighbours' counts and shares take in part of that weight.", "These states are calculated without spin–orbit coupling, which would split Se 4p.", "The remaining notes are on the crystal's structure and ground state.", "In our tests on ten oxides and oxychlorides of divalent Cu, the gap in r²SCAN with a U missed measured ones by 0.4 eV on average, and was from 1.0 too narrow to 0.4 too wide.", "r²SCAN+U can choose the wrong magnetic order, or give one to a crystal that really has none."], "caution": "The crystal's structure or ground state is in some doubt; see the notes after the results.", "values": {"filled_shells": {"Cu 3d": {"electrons_per_atom": 9.2, "centre_eV": -3.33, "lower_mark_eV": -5.3, "upper_mark_eV": -1.2}, "Ga 4s": {"electrons_per_atom": 0.5, "centre_eV": -6.35, "lower_mark_eV": -9.7, "upper_mark_eV": -3.2}, "Ga 4p": {"electrons_per_atom": 0.8, "centre_eV": -4.35, "lower_mark_eV": -8.1, "upper_mark_eV": -1.8}, "Se 4p": {"electrons_per_atom": 2.1, "centre_eV": -4.86, "lower_mark_eV": -6.9, "upper_mark_eV": -1.4}, "O 2p": {"electrons_per_atom": 4.9, "centre_eV": -2.94, "lower_mark_eV": -6.7, "upper_mark_eV": -0.8}}, "shares_within_0.3_eV_of_the_valence_band_top_percent": {"O 2p": 68, "Cu 3d": 12, "Se 4p": 9, "Ga 4p": 1, "the rest": 10}, "shares_within_0.3_eV_of_the_conduction_band_bottom_percent": {"Cu 3d": 67, "O 2p": 21, "Se 4p": 4, "the rest": 7}, "shares_of_the_highest_filled_state_percent": {"O 2p": 63, "Cu 3d": 35, "Se 4p": 1, "the rest": 2}, "shares_of_the_lowest_empty_state_percent": {"Cu 3d": 70, "O 2p": 19, "Se 4p": 5, "the rest": 6}}, "structure": {"cell": {"a": 6.598, "b": 9.751, "c": 13.107}, "sites": [["Cu", "4g", 0.25, 0.1676, 0.25], ["Ga", "4g", 0.25, 0.7213, 0.25], ["Ga", "4h", 0, 0.5061, 0.1241], ["Se", "4h", 0, 0.0514, 0.6207], ["Se", "4h", 0, 0.1955, 0.0313], ["Se", "4h", 0, 0.4231, 0.3678], ["O", "4h", 0, 0.0479, 0.2705], ["O", "4h", 0, 0.3339, 0.7967], ["O", "4h", 0, 0.3683, 0.2417], ["O", "4h", 0, 0.3757, 0.0155], ["O", "8i", 0.1979, 0.4641, 0.6318], ["O", "8i", 0.2013, 0.156, 0.6411], ["O", "8i", 0.2076, 0.1777, 0.106]], "relaxed_in": "r²SCAN+U (U = 3 eV on Cu)", "starting_structure": "a calculated one from the Materials Project"}, "ground_state": {"method": "r²SCAN+U", "program": "our DFT code", "energy_above_hull_meV_per_atom": 10, "magnetic_order": "antiferromagnetic", "kind_of_order_is_decided_in_this_method": false}, "notes_on_the_results": {"notes": ["The remaining notes are on the crystal's structure and ground state.", "The magnetic order is undecided, since the lowest states are too close to rank with confidence.", "The gap depends on the order: in r²SCAN+U and on the same k-points, another state, with a net moment of 1.0 μB per formula unit, has a gap that is 0.06 eV narrower.", "The electrons with a U may settle in several states, and this is the lowest that a search found in this cell."]}, "run_times": {"this_property": ["Our DFT code, r²SCAN+U single point with density of states (64 atoms, 36 k-points, 270-point k-mesh for the density of states, spin-polarised): 18 min on 16 vCPUs (AMD EPYC)."]}}